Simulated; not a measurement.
{"formula": "Cs2AgPdBr5", "space_group": "P4/mmm", "property": "electric field gradients and quadrupole couplings", "method": {"name": "r²SCAN+rVV10", "program": "dft", "known_error": "In our tests on 74 crystals, 83 quadrupole couplings of various elements lay typically 10% from the measured ones, and within 25% four times in five, though small ones can be far off."}, "notes": ["The gradients are for atoms at rest. Vzz is the tensor's principal value of largest size. A coupling is the size of eQVzz/h, for the isotope's tabulated quadrupole moment Q (Stone, IAEA, INDC(NDS)-0833, 2021). A site's number counts its element's sites in the structure's order.", "The remaining notes are on the crystal's structure and ground state.", "r²SCAN+rVV10 puts Cu's and Ag's filled d levels too high, so such a compound's gap is typically 1 to 2 eV too narrow, and can close."], "structure": {"cell": {"a": 7.624, "c": 5.177}, "sites": [["Cs", "2e", 0, 0.5, 0.5], ["Ag", "1a", 0, 0, 0], ["Pd", "1c", 0.5, 0.5, 0], ["Br", "1b", 0, 0, 0.5], ["Br", "4j", 0.2717, 0.2717, 0]], "relaxed_in": "r²SCAN+rVV10", "starting_structure": "a calculated one from the Open Quantum Materials Database"}, "values": {"sites": {"Cs": {"Vzz_1e21_V_per_m2": 3.32, "asymmetry": 0.34, "isotope": "133Cs", "quadrupole_coupling_size_MHz": 0.275, "highest_NQR_line_MHz": 0.058}, "Ag": {"Vzz_1e21_V_per_m2": -8.56, "asymmetry": 0.0}, "Pd": {"Vzz_1e21_V_per_m2": null}, "Br1": {"Vzz_1e21_V_per_m2": 32.4, "asymmetry": 0.0, "Vzz_axis": "along c (towards a neighbouring Ag)", "isotope": "79Br", "quadrupole_coupling_size_MHz": 242, "highest_NQR_line_MHz": 121}, "Br2": {"Vzz_1e21_V_per_m2": 40.5, "asymmetry": 0.14, "Vzz_axis": "at right angles to c (towards a neighbouring Pd)", "isotope": "79Br", "quadrupole_coupling_size_MHz": 302, "highest_NQR_line_MHz": 151}}}, "ground_state": {"method": "r²SCAN+rVV10", "program": "dft", "energy_above_hull_meV_per_atom": 8, "magnetic_order": "none"}, "notes_on_the_results": {"notes": ["In 10²¹ V/m², Vzz comes out as −17.0 (asymmetry 0.00) at Pd. That isn't given as a value, since it's what is left of large parts that cancel, on which our codes have disagreed.", "By Löwdin's projections, Br1's p orbital along the axis of Vzz holds 1.69 electrons, and the two across it 1.88 each on average; Br2's p orbital along the axis of Vzz holds 1.59 electrons, and the two across it 1.88 each on average. These counts move charge from anions to cations, so they compare only between sites with like neighbours, and to about 0.03 electron. In our tests such counts followed large changes of a gradient, but not always those of about 10%."]}, "run_times": {"this_property": ["r²SCAN+rVV10 single point with electric field gradients (9 atoms, 175 k-points): 13 s on 4 vCPUs (AMD EPYC).", "r²SCAN+rVV10 single point (9 atoms, 175 k-points): 35 s on 4 vCPUs (Intel Xeon).", "Together these used 3.2 vCPU-minutes."]}}